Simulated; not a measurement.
{"formula": "Fr2AgCmCl6", "space_group": "Fm-3m", "property": "relaxed structure and formation energy", "method": {"name": "r²SCAN+rVV10", "program": "dft", "known_error": "On compounds of Pa to Cm in our tests, with or without rVV10, it missed over 50 measured formation enthalpies by 0.07 to 0.08 eV per atom and 147 volumes by 2.2% on average."}, "notes": ["DFT took every step of the relaxation. No distortion of lower symmetry was looked for, except any that an order of spins or orbitals brings, so the crystal may be unstable against one.", "The values with spin–orbit coupling rest on a further run, with no atom moved and the spins started along c. All the others leave it out. With Pa to Cm we haven't tested the coupling's effect on the formation energy against measurement, and it can differ much between functionals and between programs.", "The hull is built from a list of measured and predicted phases of these elements, in the same method. Most of those were relaxed by a learned potential and then loosely by DFT, which in a few left the potential's cell as it was.", "The density takes Cm's mass number as 247.", "Our list of phases has no other structure of this formula, so none was compared.", "Nearly all the compounds of Cm and Fr from which the hull is built are copies of like elements' compounds, so a missing competing phase is likelier than usual.", "Francium and curium have no stable isotopes, so this crystal is radioactive.", "The gap of a halide in r²SCAN+rVV10 is typically 25 to 35% too narrow, by our tests.", "With spin–orbit coupling a gap in r²SCAN+rVV10 is usually too narrow, so it needn't be nearer the real one than the gap without.", "r²SCAN+rVV10 can choose the wrong magnetic order, or give one to a crystal that really has none."], "caution": "Some of these results are doubtful; see the notes after them.", "structure": {"cell": {"a": 10.779}, "sites": [["Fr", "8c", 0.25, 0.25, 0.25], ["Ag", "4a", 0, 0, 0], ["Cm", "4b", 0.5, 0.5, 0.5], ["Cl", "24e", 0.2509, 0, 0]], "relaxed_in": "r²SCAN+rVV10", "before_relaxation": {"source": "a guess, made by putting other elements into another crystal's structure, with its cell estimated from like compounds, by learned potentials and a fit to DFT's volumes", "space_group": "Fm-3m", "cell": {"a": 10.907}, "sites": [["Fr", "8c", 0.25, 0.25, 0.25], ["Ag", "4a", 0, 0, 0], ["Cm", "4b", 0.5, 0.5, 0.5], ["Cl", "24e", 0.2532, 0, 0]]}}, "values": {"formation_energy_eV_per_atom": -2.151, "energy_above_hull_meV_per_atom": 0, "band_gap_eV": 3.14, "gap_is_direct": false, "least_direct_gap_eV": 3.41, "density_g_per_cm3": 5.38, "volume_Å3_per_atom": 31.31, "magnetic_order": "ferromagnetic", "kind_of_order_is_decided_in_this_method": false, "net_moment_μB_per_formula_unit": 7.0, "formation_energy_with_spin_orbit_eV_per_atom": -2.141, "band_gap_with_spin_orbit_eV": 2.97, "dimensions_of_bonding": 3, "is_polar": false, "nearest_neighbours_Å": {"Cm–Cl": 2.68, "Ag–Cl": 2.7, "Fr–Cl": 3.81}, "neighbours": {"Fr": "12 Cl at 3.81 Å [FrCl₁₂ cuboctahedron]", "Ag": "6 Cl at 2.70 Å [AgCl₆ octahedron]", "Cm": "6 Cl at 2.68 Å [CmCl₆ octahedron]", "Cl": "1 Cm at 2.68 Å, 1 Ag at 2.70 Å and 4 Fr at 3.81 Å"}, "lowest_mixture_of_other_formulas": [{"formula": "Fr2CmCl5", "space_group": "Pnma", "share_of_atoms": 0.8, "formation_energy_eV_per_atom": -2.495, "structure_is_by_analogy": true}, {"formula": "AgCl", "space_group": "Fm-3m", "share_of_atoms": 0.2, "formation_energy_eV_per_atom": -0.673, "structure_is_from": "the Materials Project"}], "energy_above_that_mixture_meV_per_atom": -20}, "notes_on_the_results": {"notes": ["Another state ties with parallel spins, which are shown by convention.", "Through its 6 Cl, Ag shares corners with 6 Cm. Through its 6 Cl, Cm shares corners with 6 Ag. That count leaves out Fr.", "The formation energy is relative to bcc Fr (a calculated form, as the solid has never been made), fcc Ag, antiferromagnetic distorted double hcp Cm and Cl₂ molecules.", "The relaxed crystal is itself among the listed phases, one built by analogy with a form of Cs₂AgGdCl₆.", "The magnetic order is undecided, since the lowest states are too close to rank with confidence. The spins lie 7.6 Å or more apart and hardly couple, so they would be paramagnetic at all but the lowest temperatures.", "The band gap runs from the top of the valence bands at L in the majority spin to the bottom of the conduction bands at Γ in the other. The least direct gap within one spin lies at L."]}, "run_times": {"relaxation_and_ground_state": ["r²SCAN+rVV10 single point, 7 runs (spin-polarised): from 14 s (10 atoms, 3×3×3 k-mesh, light settings) to 67 s (20 atoms, 16 k-points, light settings) on 4 vCPUs, summing to 4.3 min.", "r²SCAN+rVV10 single point (20 atoms, 64 k-points, spin-polarised): 29 s on 16 vCPUs (Intel Xeon).", "r²SCAN+rVV10 relaxation (10 atoms, 3×3×3 k-mesh, spin-polarised, 6 steps): 66 s on 4 vCPUs (AMD EPYC).", "r²SCAN+rVV10 single point with band energies (10 atoms, 128 k-points, bands at 20 k-points, spin-polarised): 30 s on 16 vCPUs (Intel Xeon).", "r²SCAN+rVV10 single point with band energies, 2 runs (10 atoms, spin-polarised): 57 s (128 k-points, bands at 5 k-points) and 62 s (3×3×3 k-mesh, bands at 10 k-points) on 4 vCPUs (Intel Xeon).", "r²SCAN+rVV10+SOC single point with band energies, 2 runs (10 atoms, 3×3×3 k-mesh): 1.8 min (bands at 10 k-points) and 3.8 min (with a search for the band edges over many further k-points) on 16 vCPUs (Intel Xeon).", "Together these used 2.2 vCPU-hours."]}}